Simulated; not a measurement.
{"formula": "Ti2RhIrAs2", "space_group": "Pm", "property": "point defect", "of": {"defect": "C on As's site", "site": ["As", "1b", 0.1239, 0.5, 0.875]}, "method": {"name": "r²SCAN supercell at one k-point, searched from several starting structures in PBEsol, corrected for its size, and set against HSE06's band edges", "program": "VASP 6.6.1, with our DFT code for the band edges and the permittivity, and pydefect 0.10.1 for the correction", "known_error": "Twenty-four acceptors' levels were 0.26 eV from measured ones on average, and mostly too deep; formation energies were 0.5 eV off for Schottky and Frenkel pairs, nearly all in halides, and a like calculation of neutral oxygen vacancies was 0.8 eV off."}, "notes": ["Only the nearest neighbours are listed, so longer bonds may be left out.", "The remaining notes are on the crystal's structure and ground state.", "The gap in r²SCAN is typically 20 to 30% too narrow, by our tests."], "structure": {"cell": {"a": 7.2, "b": 4.158, "c": 13.784, "beta": 100.03}, "sites": [["Ti", "1a", 0, 0, 0], ["Ti", "1a", 0.2481, 0, 0.7498], ["Ti", "1a", 0.4985, 0, 0.5006], ["Ti", "1a", 0.7496, 0, 0.2486], ["Ti", "1b", 0.0017, 0.5, 0.5008], ["Ti", "1b", 0.2491, 0.5, 0.2484], ["Ti", "1b", 0.4999, 0.5, 0.0008], ["Ti", "1b", 0.7517, 0.5, 0.751], ["Rh", "1a", 0.187, 0, 0.5628], ["Rh", "1a", 0.6875, 0, 0.0615], ["Rh", "1a", 0.9373, 0, 0.8132], ["Rh", "1b", 0.1865, 0.5, 0.0616], ["Ir", "1a", 0.4375, 0, 0.3124], ["Ir", "1b", 0.4377, 0.5, 0.813], ["Ir", "1b", 0.688, 0.5, 0.5627], ["Ir", "1b", 0.9373, 0.5, 0.3127], ["As", "1a", 0.1251, 0, 0.3755], ["As", "1a", 0.3745, 0, 0.1239], ["As", "1a", 0.6256, 0, 0.8752], ["As", "1a", 0.8759, 0, 0.6259], ["As", "1b", 0.1239, 0.5, 0.875], ["As", "1b", 0.374, 0.5, 0.625], ["As", "1b", 0.6247, 0.5, 0.375], ["As", "1b", 0.8744, 0.5, 0.1241]], "relaxed_in": "r²SCAN", "starting_structure": "a calculated one from the Open Quantum Materials Database"}, "values": {"host_band_gap_eV": 1.73, "stable_charges": [1, -1], "further_charges_may_be_stable": true, "transition_levels": [{"charges": "+1/-1", "above_valence_band_eV": 0.34, "below_conduction_band_eV": 1.38}], "formation_energy_with_fermi_level_at_valence_band_top_eV": {"+1": 4.4, "0": 4.78, "-1": 5.09}, "formation_energy_with_fermi_level_in_mid_gap_eV": 4.23, "growth_for_these_energies": {"favours_the_defect": "most", "chemical_potentials_from_elements_at_0_K_eV": {"C": -0.1, "As": -0.62}, "in_equilibrium_with": ["solid Ti₃Rh₂IrAs₃ from our own calculations", "solid IrAs₂ from the Materials Project", "solid TiC from the Materials Project", "solid TiIr₃ from the Materials Project"]}, "capture_of_a_carrier": {"charge_before": 0, "captures": "electron", "zero_phonon_line_eV": 1.41, "relaxation_energy_eV": 0.41, "mean_phonon_energy_meV": 23, "huang_rhys_factor": 18.3, "classical_barrier_to_nonradiative_capture_eV": 0.6, "emission_peak_if_radiative_eV": 1.0, "emission_width_at_300_K_eV": 0.36}}, "ground_state": {"method": "r²SCAN", "program": "our DFT code", "energy_above_hull_meV_per_atom": 0, "magnetic_order": "none"}, "notes_on_the_results": {"notes": ["Charges from +1 to −1 were calculated, in a supercell of 96 atoms whose images lie 11.0 Å apart. There, at one mean-value k-point, away from Γ, VASP relaxed ten defect structures with PBEsol, and then, with r²SCAN, the best at each charge that the defect held. A relaxation stops, often at its first step in the second functional, once it is predicted to gain under 4 meV more in the first or 8 meV in the second, and that gain is counted. One that runs out of steps may have up to 50 meV left. The size correction (after Kumagai and Oba) uses a static permittivity of 24. Of three sites it is on the one that is lowest at a charge of −1, by 0.02 and 0.06 eV in PBEsol. Its other charges were started only there, and on another site its levels may differ. Of the eight sites that As has, only three were calculated.", "Aligned by the mean electrostatic potential, HSE06's valence-band top lies 0.23 eV below r²SCAN's, and its conduction-band bottom 0.38 eV above r²SCAN's, whose gap is 1.12 eV with the supercell's settings. These values leave out spin–orbit coupling, which narrows the ground state's gap by 0.10 eV. Unless it is said below, a deep level stays put while those edges move, so its depth changes by that edge's shift.", "The level (+1/−1) takes more than one electron at once, but there the charge 0 lies 0.03 eV higher, so near that a negative U isn't shown.", "At a charge of −1, it has 3 Rh at 2.44 to 2.48 Å, 1 Ir at 2.44 Å and 6 Ti at 2.83 to 2.87 Å, where As had 3 Rh at 2.54 Å, 1 Ir at 2.55 Å and 6 Ti at 2.92 to 2.95 Å. At a charge of +1, it has 1 Ir at 2.15 Å, 2 Rh at 2.24 Å and 3 Ti at 2.54 to 2.59 Å, where As had 3 Rh at 2.54 Å, 1 Ir at 2.55 Å and 6 Ti at 2.92 to 2.95 Å (of which 3 Ti are now 3.37 to 3.44 Å away and 1 Rh is now 3.26 Å away), and lies 0.7 Å off the site.", "At a charge of 0 the defect can capture an electron from the conduction-band bottom, which frees 1.41 eV. The atoms then move, by 2.9 amu^½ Å in mass-weighted distance, and give 0.41 eV to phonons, so the emission peaks at 1.00 eV. Of that relaxation, 0.03 eV is the correction for the cell's size, mostly for the ions' polarisation beyond it. The motion and its forces are only those within the cell. By the forces that set off that motion, the phonons' mean energy is 23 meV, and so the Huang–Rhys factor is 18. That makes the band 0.23 eV wide at half its height in the cold, and 0.36 eV at 300 K. The two states' parabolas cross 0.60 eV up, which is the classical barrier to capture without light. Any error in HSE06's gap passes into these energies. This capture is at the level (0/−1), 0.31 eV above the valence-band top and 1.41 eV below the conduction-band bottom. That isn't among the levels above, since the state at a charge of 0 misses being stable by 0.03 eV where it comes nearest. In that state, with one unpaired electron and 68% of the atoms' spin on four Ti, it has 1 Ir at 2.20 Å, 2 Rh at 2.30 Å and 3 Ti at 2.57 to 2.63 Å, where As had 3 Rh at 2.54 Å, 1 Ir at 2.55 Å and 6 Ti at 2.92 to 2.95 Å (of which 3 Ti are now 3.23 to 3.30 Å away and 1 Rh is now 3.15 Å away), and lies 0.6 Å off the site. Stiff modes rule the phonons' mean energy, so the Huang–Rhys factor is a lower bound. In our tests in GaN, this method's emission peaks were 0.15 to 0.9 eV too low."]}, "run_times": {"this_property": ["Our DFT code, r²SCAN single point (24 atoms, 30 k-points): 29 s on 4 vCPUs (AMD EPYC).", "Our DFT code, HSE06 single point with band energies (24 atoms, 40 k-points, bands at 4 k-points): 4.5 min on 32 vCPUs (AMD EPYC).", "Our DFT code, r²SCAN single point with band energies (24 atoms, 48 k-points, bands at 4 k-points): 16 s on 16 vCPUs (AMD EPYC).", "Our DFT code, r²SCAN DFPT Γ-point phonons, permittivity and Born charges with their ground state (24 atoms, 70 k-points, further k-points of its own for the field's response): 5.5 min on 16 vCPUs (AMD EPYC).", "pydefect, finite-size charge corrections, 11 runs: 2 to 4 s each on 4 vCPUs (Intel Xeon), summing to 34 s.", "Its runs, timed or not, include those on the perfect crystal, and any on an element, but not those behind its hull of competing phases."]}}